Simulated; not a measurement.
{"formula": "Sr2GaSbO6", "space_group": "I4/m", "property": "point defect", "of": {"defect": "Sb vacancy"}, "method": {"name": "HSE06 supercell at one k-point, with the atoms held where r²SCAN left them after a search in PBEsol, and corrected for its size", "program": "VASP 6.6.1, with our DFT code for the band gap and the permittivities, and pydefect 0.10.1 for the correction", "known_error": "This sort of defect wasn't checked systematically, but donors' levels deeper than 0.1 eV were 0.3 eV from measured ones on average, and anion vacancies' 0.5 eV; it binds localised holes less deeply than our study in r²SCAN, by up to 2 eV in the widest gaps."}, "notes": ["Charges from +3 to −5 were calculated, in a supercell of 60 atoms whose images lie 9.6 Å apart. There, at one mean-value k-point, away from Γ, VASP relaxed 81 defect structures with PBEsol, and then, with r²SCAN, the best at each charge that the defect held. A relaxation stops, often at its first step in the second functional, once it is predicted to gain under 4 meV more in the first or 8 meV in the second, and that gain is counted. One that runs out of steps may have up to 50 meV left. The size correction (after Kumagai and Oba) uses a static permittivity of 17.3 to 17.6 by axis.", "Only the nearest neighbours are listed, so longer bonds may be left out.", "The remaining notes are on the crystal's structure and ground state.", "The gap in r²SCAN is typically 20 to 30% too narrow, by our tests."], "caution": "Some of these results are doubtful; see the notes after them.", "structure": {"cell": {"a": 5.535, "c": 7.961}, "sites": [["Sr", "4d", 0, 0.5, 0.25], ["Ga", "2a", 0, 0, 0], ["Sb", "2b", 0, 0, 0.5], ["O", "4e", 0, 0, 0.2513], ["O", "8h", 0.2151, 0.2847, 0]], "relaxed_in": "r²SCAN", "starting_structure": "a calculated one from the Materials Project"}, "values": {"host_band_gap_eV": 3.23, "stable_charges": null, "transition_levels": [{"charges": "+3/+2", "above_valence_band_eV": null, "below_conduction_band_eV": null}, {"charges": "+2/-1", "above_valence_band_eV": null, "below_conduction_band_eV": null}, {"charges": "-1/-5", "above_valence_band_eV": null, "below_conduction_band_eV": null}]}, "ground_state": {"method": "r²SCAN", "program": "our DFT code", "energy_above_hull_meV_per_atom": 0, "magnetic_order": "none"}, "notes_on_the_results": {"notes": ["VASP then ran HSE06 on nine of the defect's structures and on the perfect cell, with the atoms held. Those are the states that were stable in r²SCAN or might become so, and the hybrid hasn't tested any other charge. The valence-band top is the perfect cell's highest level, moved by r²SCAN's step from its k-point to the true top, and the gap of 3.2 eV is HSE06's by our DFT code. These values leave out spin–orbit coupling, which hardly changes the ground state's gap.", "The study in r²SCAN has these doubts. The closed shell at a charge of +1 came out unstable beside a stable open one, from whose structure it wasn't started. So a lower form or spin of it may have been missed, and its energy and levels aren't settled. That charge may be the lowest in mid-gap, so the energy there isn't settled. With the Fermi level at the conduction-band bottom, Ga on Sb's site and a distant vacancy of Ga together cost 2.5 eV less, so there this vacancy may turn into such a pair. By this method a hole also traps itself in the perfect crystal, by 0.35 eV, so no more than the rest of its depth binds it to the defect. Whether a charge more positive than −3 is stable isn't known, since that turns on an energy that this method can't give. The hybrid ran only on its structures, so a level beside a charge of +1 isn't settled here either.", "As the Fermi level rises through the gap, the defect's charge seems to go from +3 to +2, then −1, then −5. (+3/+2) isn't settled, and came out 1.42 eV above the valence-band top and 1.81 eV below the conduction-band bottom. (+2/−1) isn't settled, and came out 1.65 eV above the valence-band top and 1.59 eV below the conduction-band bottom. It takes more than one electron at once, but there the charge +1 lies 0.01 eV higher and 0 lies 0.06 eV higher, so near that a negative U isn't shown. (−1/−5) isn't settled: at a charge of −3, a further hole may well be held like the one before it, but this method can't show by how much. The charge of −1 may not be stable at all, since the state at a charge of −3 may lie lower.", "Counting from the valence-band top, the study from r²SCAN's energies, in the same gap, has (+3/+2) at 1.31 eV; (+2/0) at 1.55 eV; (0/−1) at 1.80 eV; (−1/−4) unsettled at 2.12 eV; (−4/−5) at 2.35 eV. That study's energy at a charge of −4 isn't plain r²SCAN's, whose self-interaction tends to spread a carrier. The trapped hole's energy is taken from its orbital, as calculated in the same structure without that carrier. Not all of that study's levels are settled.", "At a charge of −5, its 6 nearest O (at first 1.98 Å away) move about 0.2 Å outwards. At a charge of −1, one O atom nearby moves 1.5 Å, and then has 2 O at 1.44 to 1.50 Å. At a charge of +2, with one unpaired electron and 78% of the atoms' spin on two O, one O atom nearby moves 1.6 Å, and then has 2 O at 1.44 Å, while one other O atom moves 1.3 Å, and 5 atoms have between them formed 3 O–O bonds of 1.37 to 1.44 Å. At a charge of +3, one O atom nearby moves 1.7 Å, and then has 2 O at 1.46 to 1.49 Å, while one other O atom moves 1.7 Å, and 6 atoms have between them formed 4 O–O bonds of 1.46 to 1.49 Å.", "At a charge of 0, HSE06 leaves a force of 1.5 eV/Å, net of any in the perfect cell, on an atom of a localised state that misses being stable by 0.06 eV, so that state might gain up to some tenths of an eV by relaxing. With self-interaction taken out, the study in r²SCAN traps a hole 2.35 eV from the valence-band top, at a charge of −4. Methods can differ by half an eV or more on such a carrier, even on one structure.", "At a charge of −3 or above, the vacancy's holes can bond the anions around it in many ways. So further starting structures brought those anions together, or moved one towards the empty site. The most promising new structures, if any, were also relaxed in r²SCAN, and count where it finds them clearly lower. A still lower one isn't ruled out. At a charge of −5 the correction for the cell's size is 5.3 eV. It takes the charge as a point, and hasn't been tested here at so high a charge, so what rests on that state is less sure than usual.", "These further numbers aren't settled. By HSE06's own states, at +3, +2, +1, 0, −1, −2, −4 and −5, (−1/−5) lies 1.03 eV below the conduction-band bottom.", "HSE06 often makes so wide a gap too narrow, by a few tenths of an eV or, in the widest, by over 2 eV, so levels may lie further from one edge or both than is given, and one just inside the true gap may be missed."]}, "run_times": {"this_property": ["Our DFT code, HSE06 single point with band energies (10 atoms, 4×4×4 k-mesh, bands at 2 k-points): 12 s on 16 vCPUs (AMD EPYC).", "Our DFT code, r²SCAN single point with band energies (10 atoms, 6×6×6 k-mesh, bands at 4 k-points): 12 s on 4 vCPUs (Intel Xeon Platinum 8259CL).", "Our DFT code, r²SCAN DFPT Γ-point phonons, permittivity and Born charges with their ground state (10 atoms, 5×5×5 k-mesh, further k-points of its own for the field's response): 45 s on 4 vCPUs (AMD EPYC 9R45).", "pydefect, finite-size charge corrections, 108 runs: 2 to 3 s each on 4 vCPUs, summing to 3.8 min.", "Its runs, timed or not, include those on the perfect crystal, and the semilocal search for the defect's structures."]}}